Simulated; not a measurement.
{"formula": "Ga0.745Al0.255As", "space_group": "F-43m", "property": "random alloy", "of": {"alloy": "Ga1-xAlxAs", "x": 0.255}, "method": {"name": "r²SCAN on a special quasirandom cell of 110 atoms, at 0 K and without the entropy of mixing; the gap is HSE06's without spin–orbit coupling, self-consistent on one k-point, plus what a dense mesh adds in the end members, and with degenerate band edges averaged", "program": "The DFT code, and icet 4.0 for the arrangement", "known_error": "In our tests on 14 alloys of tetrahedral semiconductors, the gap (with spin–orbit coupling, where that was calculated) was on average 0.2 eV narrower than the measured one (mostly at low temperature); outside the nitrides the bowing was on average 0.1 eV off, and usually too small; and six alloys' interaction parameters lay on average 0.03 eV from those fitted to phase diagrams, usually above."}, "notes": ["The gap with spin–orbit coupling is HSE06's, less the 0.10 eV that the coupling takes from the end members' gaps in r²SCAN, in proportion.", "The distances are means over each shared site's 4 nearest atoms.", "Our list of phases has no other structure of this formula, so none was compared."], "structure": {"cell": {"a": 5.67}, "sites": [[{"Ga": 0.745, "Al": 0.255}, "4a", 0, 0, 0], ["As", "4c", 0.25, 0.25, 0.25]], "relaxed_in": "r²SCAN", "starting_structure": "one between the relaxed GaAs and AlAs, both begun in the structure of GaAs, which is a measured one from the Crystallography Open Database"}, "values": {"band_gap_eV": 1.71, "band_gap_with_spin_orbit_eV": 1.61, "gap_type": "direct", "valence_top_at": "Γ", "conduction_bottom_at": "Γ", "gaps_to_the_conduction_edge_at_other_points_eV": {"L": 1.96, "X": 2.06}, "bowing_at_this_x_eV": 0.19, "end_members_gaps_in_this_structure_eV": {"GaAs": 1.36, "AlAs": 2.09}, "mixing_energy_meV_per_atom": 2.6, "interaction_parameter_eV_per_shared_site": 0.027, "formation_energy_eV_per_atom": -0.495, "density_g_per_cm3": 4.87, "volume_Å3_per_atom": 22.79, "volume_above_vegards_law_percent": 0.0, "mean_nearest_neighbour_distances_Å": {"Ga–As": 2.46, "Al–As": 2.46}}, "ground_state": {"method": "r²SCAN", "program": "dft", "energy_above_hull_meV_per_atom": 3}, "notes_on_the_results": {"notes": ["The bowing is of the gap at Γ, which is 1.36 eV in GaAs and 2.87 in AlAs.", "The structure is the supercell's average, in GaAs's symmetry, and the atoms lie up to 0.01 Å from its sites. A learned potential took the relaxation's first steps, and DFT finished it.", "The formation energy is relative to α-Ga, fcc Al and black As (not its usual form)."]}, "run_times": {"this_property": ["r²SCAN single point, 6 runs (2 atoms): from 1 s (9×9×9 k-mesh) to 4 s (440 k-points) on 4 vCPUs, summing to 17 s.", "r²SCAN relaxation, 2 runs (2 atoms): 2 s (6×6×6 k-mesh, 2 steps) and 4 s (7×7×7 k-mesh, 4 steps) on 4 vCPUs.", "r²SCAN relaxation (110 atoms, 2×2×2 k-mesh, 3 steps): 23 min on 16 vCPUs (Intel Xeon).", "r²SCAN single point with band energies, 8 runs (2 atoms): from 1 s (8×8×8 k-mesh, bands at 2 k-points) to 3 s (6×6×6 k-mesh, bands at 11 k-points) on 4 vCPUs, summing to 13 s.", "r²SCAN single point with band energies (110 atoms, 1 k-point, bands at 8 k-points): 15 min on 16 vCPUs (Intel Xeon).", "The learned potential PET-MAD, relaxations of the shaken end members, with the choice of their supercell (110 atoms): 42 s on 4 vCPUs (Intel Xeon).", "HSE06 single point with band energies, 4 runs (2 atoms, bands at 3 k-points): from 6 s (6×6×6 k-mesh) to 17 s (55 k-points) on 16 vCPUs, summing to 53 s.", "icet and the learned potential PET-MAD, search for a special quasirandom structure, and its relaxation to start DFT from (110 atoms): 27 s on 4 vCPUs (Intel Xeon).", "r²SCAN+SOC single point with band energies, 2 runs (2 atoms, 55 k-points, bands at 3 k-points): 7 to 10 s each on 4 vCPUs.", "HSE06 single point with unfolded bands (110 atoms, 1 k-point, bands at 3 k-points): 55 min on 32 vCPUs (Intel Xeon).", "Together these used 40 vCPU-hours.", "Its runs, timed or not, include those on its pure end members."]}}